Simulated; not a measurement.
{"formula": "BaO2", "space_group": "C2/c", "property": "point defect", "of": {"defect": "S on O's site"}, "method": {"name": "r²SCAN supercell at one k-point, searched from several starting structures in PBEsol, corrected for its size, and set against HSE06's band edges", "program": "VASP 6.6.1, with our DFT code for the band edges and the permittivity, and pydefect 0.10.1 for the correction", "known_error": "This sort of defect wasn't checked systematically, but donors' levels deeper than 0.1 eV were 0.4 eV from measured ones on average, and anion vacancies' 0.6 eV, and localised holes were up to 0.8 eV too deep; formation energies were 0.5 eV off for Schottky and Frenkel pairs, nearly all in halides, and a like calculation of neutral oxygen vacancies was 0.8 eV off."}, "notes": ["Charges from +2 to −2 were calculated, in a supercell of 54 atoms whose images lie 9.5 Å apart. There, at one mean-value k-point, away from Γ, VASP relaxed 18 defect structures with PBEsol, and then, with r²SCAN, the best at each charge that the defect held. A relaxation stops, often at its first step in the second functional, once it is predicted to gain under 4 meV more in the first or 8 meV in the second, and that gain is counted. One that runs out of steps may have up to 50 meV left. The size correction (after Kumagai and Oba) uses a static permittivity of 13.2 to 19.2 by axis.", "An electron that might trap itself beside it wasn't sought. Only the nearest neighbours are listed, so longer bonds may be left out. HSE06 often makes so wide a gap too narrow, by a few tenths of an eV or, in the widest, by over 2 eV, so levels may lie further from one edge or both than is given, and one just inside the true gap may be missed. The edges' error also passes into the formation energies of charged states, and of those with a shallow or localised carrier.", "The remaining notes are on the crystal's structure and ground state.", "The gap in r²SCAN is typically 20 to 30% too narrow, by our tests."], "caution": "Some of these results are doubtful; see the notes after them.", "values": {"host_band_gap_eV": 4.99, "stable_charges": [1, 0], "further_charges_may_be_stable": true, "transition_levels": [{"charges": "+1/0", "above_valence_band_eV": 1.43, "below_conduction_band_eV": 3.56, "kind": "hole localised at the defect"}], "formation_energy_with_fermi_level_at_valence_band_top_eV": {"+1": 5.95, "0": 7.38}, "formation_energy_with_fermi_level_in_mid_gap_eV": 7.38, "growth_for_these_energies": {"chemical_potentials_from_elements_at_0_K_eV": {"S": -7.25, "O": -0.65}, "in_equilibrium_with": ["solid BaO from the Materials Project", "solid BaSO₄ from the Materials Project"]}, "unpaired_electrons": {"+1": 1, "0": 0}, "capture_of_a_carrier": {"charge_before": 1, "captures": "electron", "zero_phonon_line_eV": 3.56, "relaxation_energy_eV": 1.16, "mean_phonon_energy_meV": 71, "huang_rhys_factor": null, "classical_barrier_to_nonradiative_capture_eV": 1.25, "emission_peak_if_radiative_eV": 2.41, "emission_width_at_300_K_eV": 0.72}}, "structure": {"cell": {"a": 6.978, "b": 4.308, "c": 6.764, "beta": 101.95}, "sites": [["Ba", "4e", 0, 0.1712, 0.25], ["O", "8f", 0.1882, 0.371, 0.9433]], "relaxed_in": "r²SCAN", "starting_structure": "a calculated one from the Alexandria database"}, "ground_state": {"method": "r²SCAN", "program": "our DFT code", "energy_above_hull_meV_per_atom": 32, "magnetic_order": "none"}, "notes_on_the_results": {"notes": ["Aligned by the mean electrostatic potential, HSE06's valence-band top lies 0.82 eV below r²SCAN's, and its conduction-band bottom 0.34 eV above r²SCAN's, whose gap is 3.83 eV with the supercell's settings. Unless it is said below, a deep level stays put while those edges move, so its depth changes by that edge's shift.", "At the level (+1/0) the hole is localised on and around one S (one with 2 O neighbours). Its energy is taken from the orbital that it empties, in the distorted cell with that orbital filled, since r²SCAN would spread it out, and moves with the valence-band top from r²SCAN to HSE06.", "At a charge of 0, it has 2 O at 1.57 Å, where O had 1 O at 1.46 Å, and lies 0.4 Å off the site, and one O atom has moved 2.0 Å towards the defect's site. At a charge of −2, it has 1 O at 1.75 Å, where O had 1 O at 1.46 Å (of which 1 O is now 2.38 Å away), and lies 0.4 Å off the site, and 2 O atoms have moved 1.7 to 2.2 Å off their sites. At a charge of +1 the defect has the localised hole. 39% of its orbital is on one S, with 43% in all on two O nearby. The S's 2 bonds to O, of 1.57 Å, shorten by 0.06 Å. The S moves 0.45 Å relative to those neighbours.", "By these energies the crystal can't form from O₂ at 1000 K and 1 bar (−1.10 eV for O), so the growth that needs the least of that gas is taken, whether or not it is the best.", "At a charge of +1 the defect can capture an electron from the conduction-band bottom, which frees 3.56 eV. The atoms then move, by 4.2 amu^½ Å in mass-weighted distance, and give 1.16 eV to phonons, so the emission peaks at 2.41 eV. Of that relaxation, 0.45 eV is the correction for the cell's size, mostly for the ions' polarisation beyond it. The motion and its forces are only those within the cell. By the forces that set off that motion, the phonons' mean energy is 71 meV, and so the Huang–Rhys factor is 16. That makes the band 0.67 eV wide at half its height in the cold, and 0.72 eV at 300 K. The two states' parabolas cross 1.2 eV up, which is the classical barrier to capture without light. Any error in HSE06's gap passes into these energies. Stiff modes rule the phonons' mean energy, and far softer ones the atoms' motion, so that Huang–Rhys factor can't be trusted. The electron is taken from its band's edge, though by this method it first traps itself in this crystal, by perhaps 2.62 eV, which would lower the zero-phonon line by as much. In our tests in GaN, this method's emission peaks were 0.15 to 0.9 eV too low.", "These further numbers aren't settled. A state at a charge of +2 isn't counted, since this method can't put a further, loosely held hole on the same footing as the trapped first one. If it is counted, then by r²SCAN's own states, at +2, +1, 0, −1 and −2, without the trapped one, (+2/+1) lies 0.38 eV above the valence-band top.", "At a charge of −2, but for the move of the conduction-band bottom to HSE06's, electrons are bound hardly more deeply than in the perfect crystal, if at all, and may lie on the host. So that charge isn't counted. By this method a hole also traps itself in the perfect crystal, by 0.92 eV, so no more than the rest of its depth binds it to the defect. Whether a charge more negative than 0 is stable isn't known, since that turns on an energy that this method can't give.", "These numbers aren't settled, and are only for information. With the Fermi level at the valence-band top, the formation energy came out at 11.21 eV at a charge of −1 and 13.06 eV at −2. Counted from the valence-band top, the runs put the level (0/−2) at 2.84 eV.", "The remaining notes are on the crystal's structure and ground state.", "The crystal lies 32 meV per atom above another structure of this formula, a measured one (COD 9013413) in space group I4/mmm."]}, "run_times": {"this_property": ["Our DFT code, r²SCAN single point (6 atoms, 96 k-points): 5 s on 4 vCPUs (AMD EPYC).", "Our DFT code, HSE06 single point with band energies (6 atoms, 63 k-points, bands at 3 k-points): 26 s on 16 vCPUs (AMD EPYC).", "Our DFT code, r²SCAN single point with band energies (6 atoms, 196 k-points, bands at 4 k-points): 9 s on 4 vCPUs (AMD EPYC).", "Our DFT code, r²SCAN DFPT Γ-point phonons, permittivity and Born charges with their ground state (6 atoms, 96 k-points, further k-points of its own for the field's response): 13 s on 16 vCPUs (AMD EPYC).", "pydefect, finite-size charge corrections, 28 runs: 2 to 3 s each on 4 vCPUs, summing to 67 s.", "Its runs, timed or not, include those on the perfect crystal, and any on an element, but not those behind its hull of competing phases."]}}